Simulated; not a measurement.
{"material": "amorphous SiO₂/largely crystalline HfO₂ with an oxide layer of Ba, at 10.9×10¹⁴ cations/cm²", "family": "thinner and thicker dipole layers between amorphous silica and largely crystalline hafnia", "design": {"dopant": "Ba", "codopant": null, "share": 50, "cations": 12}, "added_cations_1e14_per_cm2": {"Ba": 10.88}, "method": "Learned potentials made this structure. NEP89 quenched the two films, and PET-MAD relaxed them, and then, with every mass set to 25 u, melted the middle of the stack at 5000 K, held it at 3200 K for 4.5 ps, cooled it to 1400 K in 9 ps and then to 100 K, and relaxed it. r²SCAN at 500 eV (PAW, Γ point, dipole correction) then relaxed it for up to 12 steps, towards 0.12 eV/Å. Atoms tagged 0 stayed where the potentials put them, and those tagged 2 moved as one body. The undoped stacks' and crystalline oxides' values were calculated beforehand in the DFT code, with the same PAW files. A threshold shift is the vacuum step of a blank, which is the same stack with a layer of HfO₂, less this stack's. The blank's layer has as many cations as this one. What HSE06 adds to the blank is taken from a blank with eight. No cell was tested for whether bonds still join the silica to the hafnia.", "check_against_measurements": "At this dose the method failed its check. With La, Al and Y, mean shifts from the blank were 0.37 V off, where predicting no shift gives 0.29, though the three came out in the measured order. From the stack with no layer, which wasn't the check's zero, they were 0.20 V off. The measured values were interpolated or scaled from other doses, and the other elements and quantities are unchecked at this one. No measured shift was compared for Ba.", "limits": "There is no silicon channel, gate metal or fixed charge, and the layer was put at the interface by hand. The potentials have no explicit long-range electrostatics. PET-MAD's energies favour large dipoles more than r²SCAN's do, so it probably exaggerates differences between layers. The slab's free faces can set its gap. The melt's height is fixed by an assumed volume for each oxide, which the added thickness mostly repeats.", "note": "This is one small glass. Its step scatters from glass to glass by 0.6 to 1.2 V, depending on the layer, so only the mean of many is a prediction. A state's shares are as the DFT code divides it among the atoms, and another division would give other shares.", "zero_of_the_shifts": "The blank only adds HfO₂ to HfO₂, which should shift nothing, yet its vacuum step lies 0.41 ± 0.05 V from that of the stack with no layer, for an unknown cause. So the zero of these shifts is unsure by about that much, and those from the blank were mostly more negative than the measured ones.", "threshold_shift_of_all_cells_V": {"mean": -1.905, "standard_error": 0.092, "cells": 128, "mean_from_the_stack_with_no_layer": -1.495}, "r2SCAN": {"vacuum_step_hafnia_less_silica_eV": 0.315, "slab_gap_eV": 3.346, "highest_filled_state_shares": {"Si": 0.0, "O": 0.88, "Hf": 0.01, "Ba": 0.11}, "lowest_empty_state_shares": {"Si": 0.18, "O": 0.61, "Hf": 0.02, "Ba": 0.2}, "threshold_shift_V": -2.167, "largest_force_left_eV_per_angstrom": 2.468, "dopants": {"Ba": {"effective_coordination_number": 5.86, "oxygen_bond_angstrom": 2.71, "share_of_its_oxygens_on_Si": 0.26, "share_of_its_oxygens_on_Hf": 0.78}}, "Si_O_Si_bridges": 45, "oxygens_on_one_Si": 7, "O_O_bonds": 0}, "structure_from_the_learned_potentials": {"cell_angstrom": [10.5, 10.5, 31.0], "elements": "Si O O O O O O Si O Si O O Si O Si Si O O O O O O O Si O Si Si Si O Si O O Si O Si O O O Si Si O O O O O O Si Si O O O O O O Si Si O O O O O Si Si O O O O Si O Si O Si Hf O O Hf O O Hf Hf Hf O O Hf O O Hf O O O O O O Hf Hf O O Hf O O O O O O O O Hf O O Hf O O Hf Hf O O Hf O O O O O O Hf O Hf O O O Hf O O O Hf Hf Hf Hf O O O O O Hf Hf O O O Ba Ba Ba O Ba O O Ba O Ba Ba Ba Ba O O Ba Ba O Ba O O", "tags": "111010101010111010011001010101100011111010010110000111001101001101000001211112221112221121212212111211121112221221221211222121111212212121212222111111111111111111111111", "positions_angstrom": [[8.479, 5.026, 11.657], [1.224, 0.064, 10.413], [9.252, 3.718, 18.055], [4.388, 4.452, 5.992], [3.034, 9.026, 11.557], [7.135, 4.186, 5.925], [2.086, 2.16, 11.745], [8.097, 5.47, 6.301], [7.431, 2.419, 12.0], [2.338, 1.19, 5.737], [6.461, 1.37, 9.738], [5.652, 2.505, 7.37], [5.73, 7.589, 9.51], [7.031, 6.652, 9.733], [8.992, 2.392, 12.539], [0.326, 8.301, 8.362], [6.785, 0.036, 12.152], [5.387, 7.601, 7.97], [7.51, 8.94, 6.903], [4.826, 1.672, 11.776], [5.507, 8.247, 12.462], [2.685, 3.723, 7.705], [7.8, 0.941, 7.494], [0.876, 1.573, 10.807], [9.202, 10.196, 5.348], [6.367, 1.401, 11.347], [0.176, 9.542, 5.679], [4.066, 7.759, 11.822], [9.549, 5.746, 5.6], [3.606, 2.543, 11.1], [9.534, 6.23, 11.169], [5.148, 8.707, 5.708], [6.307, 1.23, 8.142], [0.181, 9.492, 7.294], [1.632, 9.07, 10.765], [6.261, 5.988, 16.181], [9.578, 8.281, 9.43], [4.435, 7.13, 10.361], [7.34, 5.228, 9.013], [5.132, 10.328, 5.964], [7.563, 5.409, 12.859], [1.743, 5.409, 5.765], [5.978, 4.854, 8.206], [3.31, 6.754, 12.769], [0.517, 6.892, 7.572], [3.462, 2.027, 9.531], [6.632, 7.596, 16.186], [0.481, 6.482, 5.998], [0.49, 7.967, 5.212], [2.345, 2.781, 5.279], [3.814, 0.568, 5.419], [6.253, 9.007, 10.116], [1.655, 8.328, 9.329], [9.952, 1.477, 11.56], [2.765, 4.144, 6.134], [6.256, 7.944, 6.64], [7.858, 4.375, 10.272], [8.253, 8.466, 11.816], [8.501, 5.274, 7.876], [3.832, 4.069, 11.384], [6.557, 0.323, 5.302], [7.849, 10.387, 6.233], [6.718, 9.002, 11.673], [0.433, 8.359, 11.681], [1.267, 0.123, 5.107], [0.933, 2.468, 9.431], [5.297, 0.058, 7.59], [2.272, 2.344, 8.45], [1.971, 1.234, 7.32], [5.749, 4.013, 6.816], [7.004, 6.656, 6.021], [9.502, 7.838, 10.993], [10.007, 2.296, 25.458], [1.514, 6.181, 19.776], [7.029, 2.445, 19.713], [0.805, 4.397, 18.535], [9.628, 6.703, 21.718], [3.61, 4.045, 25.884], [2.167, 7.543, 24.362], [4.758, 5.793, 25.45], [4.234, 6.392, 17.22], [7.746, 0.254, 16.977], [4.728, 3.527, 21.176], [10.006, 5.795, 25.466], [6.007, 5.794, 23.865], [6.049, 0.543, 25.832], [8.637, 9.479, 18.305], [2.81, 4.79, 17.648], [8.858, 7.546, 25.893], [10.46, 9.709, 21.453], [8.861, 0.552, 25.892], [2.205, 0.642, 22.206], [8.859, 4.044, 25.888], [4.756, 9.291, 25.456], [8.953, 8.48, 21.326], [0.757, 9.288, 23.881], [4.224, 8.798, 21.26], [8.076, 2.118, 18.067], [0.99, 3.142, 16.854], [0.8, 4.047, 25.831], [1.904, 9.177, 19.542], [4.013, 0.91, 17.436], [2.225, 2.512, 19.783], [3.285, 9.292, 24.068], [7.144, 7.884, 22.198], [3.531, 5.804, 15.399], [2.322, 4.14, 15.688], [8.537, 2.296, 24.068], [0.801, 0.545, 25.831], [7.423, 7.545, 24.359], [7.309, 9.386, 20.089], [3.609, 7.543, 25.883], [10.008, 9.295, 25.468], [3.112, 2.365, 21.499], [8.536, 9.297, 24.081], [3.281, 5.794, 24.067], [5.966, 9.609, 21.75], [0.764, 2.294, 23.875], [9.546, 7.978, 19.452], [7.382, 0.624, 22.248], [0.755, 5.798, 23.879], [3.288, 2.292, 24.074], [6.05, 4.05, 25.831], [6.368, 2.413, 21.631], [3.61, 0.541, 25.887], [1.973, 9.247, 21.498], [2.644, 7.683, 17.358], [4.854, 0.925, 21.344], [10.439, 4.254, 20.415], [7.424, 0.546, 24.364], [2.033, 7.362, 22.221], [8.535, 5.796, 24.078], [6.049, 7.54, 25.827], [0.783, 5.653, 21.618], [7.42, 4.047, 24.359], [0.917, 7.661, 18.429], [4.756, 2.294, 25.463], [2.148, 4.069, 22.229], [6.01, 2.3, 23.88], [6.803, 2.848, 16.739], [0.8, 7.546, 25.84], [6.01, 9.29, 23.874], [2.172, 4.043, 24.358], [2.173, 0.542, 24.36], [5.122, 8.204, 16.496], [1.034, 5.068, 14.432], [10.376, 9.077, 17.158], [9.916, 1.871, 21.52], [8.956, 9.968, 14.828], [1.87, 7.49, 14.856], [9.566, 3.895, 12.184], [4.559, 6.117, 21.58], [9.417, 0.766, 18.96], [7.321, 8.228, 14.889], [5.221, 4.935, 13.696], [9.045, 2.009, 14.064], [7.904, 5.719, 19.281], [1.476, 0.796, 17.85], [5.367, 1.1, 15.442], [9.019, 4.506, 15.488], [3.68, 3.01, 14.914], [7.48, 3.896, 22.245], [1.537, 5.03, 11.869], [4.642, 9.437, 18.674], [7.554, 7.891, 17.518], [4.685, 3.155, 18.446], [5.163, 6.053, 18.937], [0.141, 5.99, 17.496]]}, "structure_after_r2SCAN": {"cell_angstrom": [10.5, 10.5, 31.0], "elements": "Si O O O O O O Si O Si O O Si O Si Si O O O O O O O Si O Si Si Si O Si O O Si O Si O O O Si Si O O O O O O Si Si O O O O O O Si Si O O O O O Si Si O O O O Si O Si O Si Hf O O Hf O O Hf Hf Hf O O Hf O O Hf O O O O O O Hf Hf O O Hf O O O O O O O O Hf O O Hf O O Hf Hf O O Hf O O O O O O Hf O Hf O O O Hf O O O Hf Hf Hf Hf O O O O O Hf Hf O O O Ba Ba Ba O Ba O O Ba O Ba Ba Ba Ba O O Ba Ba O Ba O O", "tags": "111010101010111010011001010101100011111010010110000111001101001101000001211112221112221121212212111211121112221221221211222121111212212121212222111111111111111111111111", "positions_angstrom": [[8.508, 5.132, 11.594], [1.074, 0.108, 10.206], [9.652, 3.922, 17.797], [4.388, 4.452, 5.992], [2.995, 9.224, 11.418], [7.135, 4.186, 5.925], [2.084, 2.047, 11.701], [8.097, 5.47, 6.301], [7.377, 2.442, 11.917], [2.338, 1.19, 5.737], [6.43, 1.31, 9.735], [5.652, 2.505, 7.37], [5.751, 7.672, 9.54], [7.024, 6.677, 9.698], [8.931, 2.447, 12.48], [0.326, 8.301, 8.362], [6.733, 0.05, 12.243], [5.387, 7.601, 7.97], [7.51, 8.94, 6.903], [4.793, 1.641, 11.762], [5.236, 8.169, 12.513], [2.685, 3.723, 7.705], [7.8, 0.941, 7.494], [0.83, 1.601, 10.743], [9.202, 10.196, 5.348], [6.332, 1.342, 11.344], [0.176, 9.542, 5.679], [3.874, 7.842, 11.655], [9.549, 5.746, 5.6], [3.578, 2.462, 11.033], [9.59, 6.276, 11.062], [5.148, 8.707, 5.708], [6.307, 1.23, 8.142], [0.181, 9.492, 7.294], [1.564, 9.17, 10.695], [6.469, 6.484, 15.32], [9.556, 8.326, 9.391], [4.379, 7.176, 10.256], [7.329, 5.255, 9.001], [5.132, 10.328, 5.964], [7.616, 5.674, 12.745], [1.743, 5.409, 5.765], [5.978, 4.854, 8.206], [2.946, 6.844, 12.439], [0.517, 6.892, 7.572], [3.451, 1.902, 9.478], [6.766, 8.101, 15.244], [0.481, 6.482, 5.998], [0.49, 7.967, 5.212], [2.345, 2.781, 5.279], [3.814, 0.568, 5.419], [6.272, 8.958, 10.398], [1.64, 8.306, 9.326], [9.923, 1.54, 11.523], [2.765, 4.144, 6.134], [6.256, 7.944, 6.64], [7.848, 4.418, 10.267], [8.274, 8.454, 11.852], [8.501, 5.274, 7.876], [3.777, 4.012, 11.153], [6.557, 0.323, 5.302], [7.849, 10.387, 6.233], [6.672, 8.912, 12.078], [0.38, 8.494, 11.653], [1.267, 0.123, 5.107], [0.939, 2.572, 9.42], [5.297, 0.058, 7.59], [2.272, 2.344, 8.45], [1.971, 1.234, 7.32], [5.749, 4.013, 6.816], [7.004, 6.656, 6.021], [9.479, 7.893, 10.955], [10.346, 2.583, 25.045], [1.864, 6.404, 19.41], [7.455, 2.708, 19.401], [1.184, 4.606, 18.198], [9.961, 6.956, 21.27], [3.948, 4.331, 25.472], [2.505, 7.83, 23.95], [5.096, 6.08, 25.038], [4.55, 6.701, 16.662], [8.018, 0.587, 16.583], [5.074, 3.786, 20.75], [10.344, 6.082, 25.054], [6.346, 6.081, 23.453], [6.388, 0.83, 25.419], [8.947, 9.67, 17.752], [3.176, 5.03, 17.262], [9.196, 7.833, 25.48], [10.758, 9.879, 20.982], [9.199, 0.839, 25.48], [2.5, 0.917, 21.782], [9.197, 4.33, 25.475], [5.095, 9.577, 25.044], [9.226, 8.693, 20.758], [1.095, 9.575, 23.468], [4.533, 9.067, 20.89], [8.437, 2.339, 17.704], [1.388, 3.283, 16.601], [1.139, 4.333, 25.418], [2.236, 9.37, 19.183], [4.406, 1.194, 17.084], [2.51, 2.806, 19.417], [3.623, 9.579, 23.656], [7.479, 8.146, 21.756], [3.676, 6.023, 14.983], [2.564, 4.29, 15.357], [8.875, 2.583, 23.656], [1.139, 0.832, 25.418], [7.761, 7.832, 23.946], [7.554, 9.585, 19.534], [3.948, 7.83, 25.47], [10.346, 9.581, 25.055], [3.435, 2.653, 21.104], [8.874, 9.584, 23.669], [3.62, 6.08, 23.655], [6.298, 9.853, 21.315], [1.102, 2.581, 23.462], [9.755, 8.109, 18.899], [7.722, 0.863, 21.818], [1.094, 6.085, 23.466], [3.626, 2.579, 23.661], [6.389, 4.337, 25.418], [6.663, 2.638, 21.273], [3.948, 0.828, 25.474], [2.297, 9.51, 21.128], [2.973, 7.941, 16.961], [5.174, 1.189, 20.972], [10.766, 4.496, 20.12], [7.762, 0.833, 23.952], [2.378, 7.621, 21.817], [8.873, 6.083, 23.665], [6.388, 7.827, 25.414], [1.141, 5.92, 21.253], [7.759, 4.333, 23.946], [1.247, 7.87, 18.057], [5.094, 2.58, 25.051], [2.537, 4.374, 21.83], [6.348, 2.587, 23.468], [7.19, 3.277, 16.459], [1.138, 7.832, 25.428], [6.349, 9.576, 23.461], [2.51, 4.33, 23.946], [2.511, 0.829, 23.947], [5.387, 8.623, 15.979], [1.157, 5.072, 14.145], [10.772, 9.305, 16.765], [10.262, 2.013, 21.106], [9.264, 9.993, 14.452], [1.675, 7.493, 14.647], [9.494, 3.958, 12.195], [4.837, 6.396, 21.129], [9.755, 0.902, 18.496], [7.021, 8.921, 13.813], [5.194, 5.148, 13.153], [8.94, 1.999, 13.988], [8.345, 5.469, 19.618], [1.85, 0.99, 17.46], [5.77, 1.34, 15.078], [8.947, 4.929, 15.402], [3.919, 3.204, 14.516], [7.805, 4.178, 21.8], [1.486, 4.983, 11.649], [4.9, 9.637, 18.269], [8.143, 8.454, 16.136], [5.029, 3.487, 18.074], [5.477, 6.347, 18.369], [0.61, 6.201, 17.055]]}, "run_times": ["melt and quench of 2 cells with the learned potential PET-MAD, 64 runs (168 atoms): 2,013 to 5,289 s each on 4 vCPUs (AMD EPYC, Intel Xeon).", "r²SCAN relaxation, 127 runs (168 atoms): 137 to 1,746 s each on 16 vCPUs (AMD EPYC, Intel Xeon).", "HSE06 single point, 4 runs (168 atoms): 495 to 1,125 s each on 16 vCPUs (AMD EPYC, Intel Xeon).", "r²SCAN relaxation (168 atoms): 643 s on 16 vCPUs (AMD EPYC)."]}